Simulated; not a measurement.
{"formula": "KLiAgCl3", "space_group": "P2_1/m", "property": "spin–orbit splittings at the band edges", "method": {"name": "r²SCAN with spin–orbit coupling", "program": "dft", "known_error": "In our tests on 11 semiconductors with no atom heavier than tellurium, r²SCAN's split-off energies were typically 5% under the measured ones (in Carrier and Wei, arXiv:cond-mat/0403409), while its gaps are usually too narrow, and its spin splittings have had only one test against measurement (Sakano et al., arXiv:1205.3005)."}, "notes": ["The bands, and so the gap, were made self-consistent with spin–orbit coupling, with no atom moved.", "The crystal has an inversion, which with time reversal keeps every level twofold, so no band's spins are split.", "The remaining notes are on the crystal's structure and ground state.", "r²SCAN+rVV10 puts Cu's and Ag's filled d levels too high, so such a compound's gap is typically 1 to 2 eV too narrow, and can close."], "values": {"r²SCAN_gap_without_the_coupling_eV": 3.39, "r²SCAN_gap_with_the_coupling_eV": 3.36, "valence_top_at": "Γ", "conduction_bottom_at": "Γ", "valence_spin_splitting_meV": 0, "valence_spin_splitting_coefficient_α_eV_Å": 0, "conduction_spin_splitting_meV": 0, "conduction_spin_splitting_coefficient_α_eV_Å": 0}, "structure": {"cell": {"a": 7.946, "b": 4.016, "c": 9.198, "beta": 108.89}, "sites": [["K", "2e", 0.2025, 0.25, 0.2426], ["Li", "2e", 0.1461, 0.25, 0.6263], ["Ag", "2e", 0.6335, 0.25, 0.0924], ["Cl", "2e", 0.122, 0.25, 0.8793], ["Cl", "2e", 0.5148, 0.25, 0.7863], ["Cl", "2e", 0.8149, 0.25, 0.4944]], "relaxed_in": "r²SCAN+rVV10", "starting_structure": "a calculated one from the Alexandria database"}, "ground_state": {"method": "r²SCAN+rVV10", "program": "dft", "energy_above_hull_meV_per_atom": 29, "magnetic_order": "none"}, "notes_on_the_results": {"notes": ["Without the coupling, the valence edge at Γ has three levels within 217 meV. With it, the second pair of levels there lies 181 meV lower than the first, and the third 216 meV lower. The closest fit to one threefold level has a split-off energy of 28 meV. That doesn't count as a value, since unrelated levels can fit so small an energy by chance.", "Without the coupling, the conduction edge isn't a threefold level that lies clear of the other bands, so it gets no split-off energy."]}, "run_times": {"this_property": ["r²SCAN single point, 2 runs (12 atoms): 16 s (36 k-points) and 34 s (144 k-points) on 4 vCPUs (Intel Xeon).", "r²SCAN single point with band energies (12 atoms, 36 k-points, bands at 84 k-points): 10 s on 16 vCPUs (Intel Xeon).", "r²SCAN single point with band energies (12 atoms, 36 k-points, bands at 15 k-points): 17 s on 4 vCPUs (Intel Xeon).", "r²SCAN+SOC single point with band energies (12 atoms, 36 k-points, with a search for the band edges over many further k-points): 12 s on 16 vCPUs (Intel Xeon).", "Together these used 10 vCPU-minutes."]}}